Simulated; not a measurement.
{"formula": "Au7P10I", "space_group": "P-31m", "property": "band gap", "method": {"name": "HSE06, without phonons or spin–orbit coupling, but for the values that name the coupling", "program": "dft"}, "notes": ["HSE06's band edges were sought on its k-mesh, at points where the ground state's bands lie at or near their edges, and where its own levels pointed to a narrower gap. So a place that symmetry doesn't fix is usually taken from those bands, and is only rough.", "The change that spin–orbit coupling makes to the gap is from HSE06 made self-consistent with it.", "In our tests on 16 gaps under 4 eV, HSE06 with the coupling was 0.2 eV narrower than measured on average, and it can be 1 eV narrower in an ionic crystal.", "Coordinates of k are in the reciprocal axes of the conventional cell."], "values": {"band_gap_eV": 0.95, "gap_type": "indirect", "valence_top_at": "near k = (0.48, 0.04, 0.16)", "conduction_bottom_at": "Γ", "least_direct_gap_eV": 1.11, "least_direct_gap_at": "Γ", "band_gap_with_spin_orbit_eV": 0.82, "least_direct_gap_with_spin_orbit_eV": 0.95}, "structure": {"cell": {"a": 6.236, "c": 11.148}, "sites": [["Au", "2c", "1/3", "2/3", 0], ["Au", "2e", 0, 0, 0.2782], ["Au", "3g", 0.5, 0, 0.5], ["P", "4h", "1/3", "2/3", 0.2079], ["P", "6k", 0.375, 0, 0.301], ["I", "1a", 0, 0, 0]], "relaxed_in": "r²SCAN", "starting_structure": "a measured one from the Crystallography Open Database"}, "ground_state": {"method": "r²SCAN", "program": "dft", "energy_above_hull_meV_per_atom": 0, "band_gap_eV": 0.68, "band_gap_with_spin_orbit_eV": 0.57, "magnetic_order": "none"}, "notes_on_the_results": {"on_the_method": {"known_error": "In our tests on 27 semiconductors to which it gave under 1 eV, HSE06 missed the measured gap by 0.2 eV on average."}}, "run_times": {"this_property": ["HSE06 single point with band energies, 2 runs (18 atoms): 53 s (12 k-points, bands at 1 k-point) and 2.1 min (48 k-points, bands at 2 k-points) on 16 vCPUs (AMD EPYC).", "HSE06+SOC single point with band energies (18 atoms, 12 k-points, bands at 1 k-point): 3.4 min on 32 vCPUs (AMD EPYC).", "Together these used 2.6 vCPU-hours."]}}